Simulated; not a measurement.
{"formula": "K2PtPuO6", "space_group": "Fm-3m", "property": "relaxed structure and formation energy", "method": {"name": "r²SCAN", "program": "dft", "known_error": "On compounds of Pa to Cm in our tests, with or without rVV10, it missed over 50 measured formation enthalpies by 0.07 to 0.08 eV per atom and 147 volumes by 2.2% on average."}, "notes": ["A learned potential took the relaxation's first steps, and DFT finished it. No distortion of lower symmetry was looked for, except any that an order of spins or orbitals brings, so the crystal may be unstable against one.", "The values with spin–orbit coupling rest on a further run, with no atom moved and the spins started along c. All the others leave it out. With Pa to Cm we haven't tested the coupling's effect on the formation energy against measurement, and it can differ much between functionals and between programs.", "The hull is built from a list of measured and predicted phases of these elements, in the same method. Most of those were relaxed by a learned potential and then loosely by DFT, which in a few left the potential's cell as it was.", "In our tests the cohesive energies of 22 transition metals missed by 0.4 eV per atom on average, and a compound carries its elements' errors in proportion.", "In our tests the cohesive energies of Th to Cm missed by up to 1 eV per atom.", "The density takes Pu's mass number as 244.", "The states at the Fermi level are averaged over about 0.1 eV.", "The formation energy is relative to bcc K, fcc Pt, distorted δ-Pu (not its usual form, antiferromagnetic in r²SCAN, unlike the real metal) and O₂ molecules.", "Our list of phases has no other structure of this formula, so none was compared.", "A partly filled 5f shell has several states in r²SCAN, and a calculation can end in one that is up to 0.1 eV per atom above the lowest, with another gap and another ranking of the magnetic orders.", "The moments on plutonium are the spins alone, without the orbital moment, which opposes the spin and is usually as large or larger. The real moments on plutonium, and their order, may be quite different, or they may vanish.", "Plutonium has no stable isotope, so this crystal is radioactive.", "Its two gaps alone don't show whether spin–orbit coupling has inverted the bands.", "Without a U, r²SCAN can turn an insulating oxide or halide with moments into a metal.", "r²SCAN can give a metal moments that are too large, or that the real one lacks, and can choose the wrong order."], "caution": "Some of these results are doubtful; see the notes after them.", "values": {"formation_energy_eV_per_atom": -1.879, "energy_above_hull_meV_per_atom": 67, "cohesive_energy_eV_per_atom": 4.65, "band_gap_eV": 0.0, "states_at_fermi_level_per_eV_per_atom": 0.23, "unenhanced_sommerfeld_coefficient_mJ_per_K2_per_mol_of_atoms": 0.55, "density_g_per_cm3": 7.54, "volume_Å3_per_atom": 13.5, "magnetic_order": "ferromagnetic", "kind_of_order_is_decided_in_this_method": true, "net_moment_μB_per_formula_unit": 2.0, "formation_energy_with_spin_orbit_eV_per_atom": -1.917, "band_gap_with_spin_orbit_eV": 0.59, "dimensions_of_bonding": 3, "is_polar": false, "nearest_neighbours_Å": {"Pt–O": 2.01, "Pu–O": 2.06, "K–O": 2.88}, "neighbours": {"K": "12 O at 2.88 Å [KO₁₂ cuboctahedron]", "Pt": "6 O at 2.01 Å [PtO₆ octahedron]", "Pu": "6 O at 2.06 Å [PuO₆ octahedron]", "O": "1 Pt at 2.01 Å, 1 Pu at 2.06 Å and 4 K at 2.88 Å"}, "shortest_distances_of_other_pairs_Å": {"K–Pt": 3.53, "K–Pu": 3.53}, "lowest_mixture_of_other_formulas": [{"formula": "K2Pt3O7", "space_group": "Pnma", "share_of_atoms": 0.4, "formation_energy_eV_per_atom": -1.0, "structure_is_by_analogy": true}, {"formula": "K2Pu2O7", "space_group": "P-1", "share_of_atoms": 0.367, "formation_energy_eV_per_atom": -2.639, "structure_is_by_analogy": true}, {"formula": "K2PuO4", "space_group": "I4/mmm", "share_of_atoms": 0.233, "formation_energy_eV_per_atom": -2.475, "structure_is_from": "the Materials Project"}], "energy_above_that_mixture_meV_per_atom": 67}, "structure": {"cell": {"a": 8.144}, "sites": [["K", "8c", 0.25, 0.25, 0.25], ["Pt", "4a", 0, 0, 0], ["Pu", "4b", 0.5, 0.5, 0.5], ["O", "24e", 0.2469, 0, 0]], "relaxed_in": "r²SCAN", "before_relaxation": {"source": "a calculated one from the Alexandria database", "space_group": "Fm-3m", "cell": {"a": 8.233}, "sites": [["K", "8c", 0.25, 0.25, 0.25], ["Pt", "4a", 0, 0, 0], ["Pu", "4b", 0.5, 0.5, 0.5], ["O", "24e", 0.2477, 0, 0]]}}, "notes_on_the_results": {"notes": ["Through its 6 O, Pt shares corners with 6 Pu. Through its 6 O, Pu shares corners with 6 Pt. That count leaves out K.", "Its electrons could fill whole bands, but these overlap the next by at least 0.72 eV. r²SCAN puts the filled 5f levels of plutonium too high and the empty ones too low, which can close a gap, and then makes its magnetic order unreliable.", "The moments vanish in a run with spin–orbit coupling, so the magnetic order that is given may exist only without it."]}, "run_times": {"relaxation_and_ground_state": ["The learned potential PET-OMat, first guess at the structure, which DFT may not use (10 atoms): 8 s on 4 vCPUs (Intel Xeon).", "r²SCAN single point, 13 runs: from 4 s (10 atoms, 5×5×5 k-mesh, light settings) to 30 s (10 atoms, 4×4×4 k-mesh, spin-polarised) on 4 vCPUs (Intel Xeon), summing to 3.7 min.", "r²SCAN single point, 5 runs (spin-polarised): from 15 s (20 atoms, 64 k-points, light settings) to 2.2 min (20 atoms, 360 k-points) on 16 vCPUs, summing to 4.2 min.", "r²SCAN relaxation, 4 runs (spin-polarised): from 22 s (10 atoms, 7×7×7 k-mesh, 4 steps) to 3.0 min (40 atoms, 49 k-points, 6 steps) on 16 vCPUs (Intel Xeon), summing to 7.1 min.", "r²SCAN single point with band energies (10 atoms, 9×9×9 k-mesh, bands at 72 k-points, spin-polarised): 10 s on 16 vCPUs (Intel Xeon).", "r²SCAN single point with band energies (10 atoms, 9×9×9 k-mesh, bands at 3 k-points, spin-polarised): 30 s on 4 vCPUs (Intel Xeon).", "r²SCAN single point with density of states (10 atoms, 5×5×5 k-mesh, 10×10×10 k-mesh for the density of states, spin-polarised): 17 s on 4 vCPUs (Intel Xeon).", "r²SCAN+SOC single point with density of states, 3 runs (10 atoms, 5×5×5 k-mesh, 10×10×10 k-mesh for the density of states): 43 to 79 s each on 16 vCPUs (Intel Xeon), summing to 2.9 min.", "r²SCAN+SOC single point with band energies (10 atoms, 5×5×5 k-mesh, bands at 14 k-points): 2.3 min on 4 vCPUs (Intel Xeon).", "r²SCAN+SOC single point with band energies (10 atoms, 5×5×5 k-mesh, with a search for the band edges over many further k-points): 2.2 min on 16 vCPUs (Intel Xeon).", "Together these used 4.9 vCPU-hours."]}}